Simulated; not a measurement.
{"formula": "Na4Al3Si3O12", "space_group": "P-43n", "property": "magnetic ground state among collinear orders", "method": {"name": "r²SCAN", "program": "dft", "known_error": "On insulators without a U in our tests, it told rightly whether a magnet has a net moment or is an antiferromagnet in 124 of 135, missed measured ordered moments by 0.4 μB on average, and gave an order to 9 of 22 that really have none. Its competing phases and elements may have used any of our builds. Put on one zero, their energies agreed within 0.13 meV per atom in nine of ten, but about one magnetic run in fifty ended in another state."}, "notes": ["The moments are spins alone, and a site's is that within a sphere whose radius is about 0.4 of its atom's shortest bond."], "caution": "Some of these results are doubtful; see the notes after them.", "values": {"magnetic_order": "antiferromagnetic", "kind_of_order_is_decided_in_this_method": true, "net_moment_μB_per_formula_unit": 0.0, "site_moments_μB": {"Na": [0.01, -0.01]}, "list_of_orders": [{"order": "the ground state's order (spins opposed in all of the Na–Na pairs at 4.80 Å and none at 6.54 Å)", "energy_meV_per_magnetic_atom": -5.2}, {"order": "spins opposed in half of the Na–Na pairs at 4.80 Å and all at 6.54 Å", "energy_meV_per_magnetic_atom": -3.8}, {"order": "spins opposed in half of the Na–Na pairs at 4.80 Å and 1/3 at 6.54 Å", "energy_meV_per_magnetic_atom": -3.2}, {"order": "parallel spins", "energy_meV_per_magnetic_atom": 0}]}, "structure": {"cell": {"a": 8.865}, "sites": [["Na", "8e", 0.176, 0.176, 0.176], ["Al", "6c", 0.25, 0.5, 0], ["Si", "6d", 0.25, 0, 0.5], ["O", "24i", 0.0647, 0.3615, 0.6488]], "relaxed_in": "r²SCAN", "starting_structure": "a calculated one from the Materials Project"}, "ground_state": {"method": "r²SCAN", "program": "dft", "energy_above_hull_meV_per_atom": 25}, "notes_on_the_results": {"notes": ["By their coarse meshes of k-points, the list's energies can be several meV off.", "Spins are parallel out to 4.41 Å, and opposed in all of the Na–Na pairs at 4.80 Å and in none at 6.54 Å. Each spin is spread over several atoms or lies between them. The spin density's absolute value adds up to 0.91 μB per formula unit, and the moments within atomic spheres, without their signs, to 0.04. The state that counts as parallel spins has a net moment of 1.00 μB per formula unit.", "This is the lowest state found from ten collinear starts. The list's distances and energies, per Na, are from rougher runs with fewer k-points, on the structure relaxed from parallel spins. With the full k-points, and relaxed only where that promised a gain, this state lies 5.1 meV per Na below parallel spins. Relaxing this order promised next to no gain, so its structure is the one to which the parallel start relaxed. Most of the moment lies outside the spheres of the atoms that count as magnetic, so these energies aren't couplings between those atoms' spins. The list leaves out the starts that lost their opposed spins, or that were compared only on other k-points. In the list, the state at 0 is a metal."]}}